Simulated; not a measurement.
{"formula": "Sc5CuIn3", "space_group": "P6_3/mcm", "property": "electron–phonon coupling and superconductivity", "method": {"name": "An attempt at harmonic phonons and their coupling to the electrons by linear response in r²SCAN, without spin–orbit coupling", "program": "dft", "known_error": "In our tests, several metals that have been made had an imaginary phonon in PBEsol, and of the 48 that didn't, three had one in r²SCAN."}, "values": {"electron_phonon_coupling_lambda": null, "superconducting_temperature_K": null}, "structure": {"cell": {"a": 8.633, "c": 6.167}, "sites": [["Sc", "4d", "1/3", "2/3", 0], ["Sc", "6g", 0.2566, 0, 0.25], ["Cu", "2b", 0, 0, 0], ["In", "6g", 0.6079, 0, 0.25]], "relaxed_in": "r²SCAN", "starting_structure": "a calculated one from the Open Quantum Materials Database"}, "ground_state": {"method": "r²SCAN", "program": "dft", "energy_above_hull_meV_per_atom": 37, "magnetic_order": "none"}, "notes_on_the_results": {"notes": ["No value is given. In r²SCAN it has an imaginary harmonic phonon, of 8.5i meV at Γ. The crystal may distort, or be held by its atoms' own motion, or the functional may be wrong. In that phonon, Cu has 63% of the atoms' mean square displacement and Sc 32%. That displacement is 63% along c and 37% in the plane of a and b. Of the mean square motion between Cu and its nearest neighbours (Sc), 5% is along the bonds and the rest across them."]}, "run_times": {"this_property": ["r²SCAN single point (18 atoms, 36 k-points): 13 s on 4 vCPUs (AMD EPYC).", "r²SCAN single point (18 atoms, 288 k-points): 8 s on 16 vCPUs (AMD EPYC).", "r²SCAN relaxation (18 atoms, 150 k-points, 2 steps): 19 s on 4 vCPUs (AMD EPYC 9R45).", "r²SCAN DFPT electron–phonon coupling with its ground state, Boltzmann resistivity and Eliashberg equations, stopped early after an imaginary phonon (18 atoms, 6×6×6 k-mesh, 2×2×2 q-mesh): 5.4 min on 60 vCPUs (AMD EPYC).", "Together these used 5.5 vCPU-hours."]}}